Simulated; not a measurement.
{"formula": "La6Se5", "space_group": "C2/m", "property": "electric field gradients and quadrupole couplings", "method": {"name": "r²SCAN+rVV10", "program": "dft", "known_error": "In our tests on 74 crystals, 83 quadrupole couplings of various elements lay typically 10% from the measured ones, and within 25% four times in five, though small ones can be far off."}, "notes": ["The gradients are for atoms at rest. Vzz is the tensor's principal value of largest size. A coupling is the size of eQVzz/h, for the isotope's tabulated quadrupole moment Q (Stone, IAEA, INDC(NDS)-0833, 2021). A site's number counts its element's sites in the structure's order."], "caution": "Some of these results are doubtful; see the notes after them.", "structure": {"cell": {"a": 7.43, "b": 12.809, "c": 7.399, "beta": 109.49}, "sites": [["La", "4i", 0.2504, 0, 0.7545], ["La", "8j", 0.2498, 0.1677, 0.2492], ["Se", "2a", 0, 0, 0], ["Se", "4g", 0, 0.3316, 0], ["Se", "4h", 0, 0.1655, 0.5]], "relaxed_in": "r²SCAN+rVV10", "starting_structure": "a calculated one from the Alexandria database"}, "values": {"sites": {"La1": {"Vzz_1e21_V_per_m2": 2.69, "asymmetry": 0.12, "Vzz_axis": "towards a neighbouring Se", "isotope": "139La", "quadrupole_coupling_size_MHz": 13.4, "highest_NQR_line_MHz": 2.87}, "La2": {"Vzz_1e21_V_per_m2": 2.35, "asymmetry": 0.02, "Vzz_axis": "towards a neighbouring Se", "isotope": "139La", "quadrupole_coupling_size_MHz": 11.7, "highest_NQR_line_MHz": 2.5}, "Se1": {"Vzz_1e21_V_per_m2": 1.22, "asymmetry": 0.5}, "Se2": {"Vzz_1e21_V_per_m2": 0.57, "asymmetry": 0.93}, "Se3": {"Vzz_1e21_V_per_m2": -0.45, "asymmetry": 0.6}}}, "ground_state": {"method": "r²SCAN+rVV10", "program": "dft", "energy_above_hull_meV_per_atom": 48, "magnetic_order": "none"}, "notes_on_the_results": {"notes": ["At Se1, Se2 and Se3, a coarser mesh of k-points may change the gradient by up to a quarter, or by 0.04 × 10²¹ V/m² where it is small.", "Where the asymmetry is near 1, Vzz's sign and axis say little."]}, "run_times": {"this_property": ["r²SCAN+rVV10 single point with electric field gradients, 2 runs (11 atoms): 20 s (288 k-points) and 28 s (576 k-points) on 16 vCPUs (AMD EPYC)."]}}